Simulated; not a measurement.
{"material": "amorphous SiO₂/largely crystalline HfO₂ with an oxide layer of 50% Nb and 50% Sc", "family": "dipole layers between amorphous silica and largely crystalline hafnia", "design": {"dopant": "Sc", "codopant": "Nb", "share": 50}, "added_cations_1e14_per_cm2": {"Nb": 3.63, "Sc": 3.63}, "method": "Learned potentials made this structure. NEP89 quenched the two films, and PET-MAD relaxed them, and then, with every mass set to 25 u, melted the middle of the stack at 5000 K, held it at 3200 K for 4.5 ps, cooled it to 1400 K in 9 ps and then to 100 K, and relaxed it. r²SCAN at 500 eV (PAW, Γ point, dipole correction) then relaxed it for up to 12 steps, towards 0.12 eV/Å. Atoms tagged 0 stayed where the potentials put them, and those tagged 2 moved as one body. The undoped stacks' and crystalline oxides' values were calculated beforehand in the DFT code, with the same PAW files. A threshold shift is the vacuum step of a blank, which is the same stack with a layer of HfO₂, less this stack's.", "check_against_measurements": "This method missed its check: for six elements, differences between mean shifts were 0.32 V off, where 0.25 was allowed and predicting no change gives 0.44. That supports a large change's direction, and not its size. The other quantities are unchecked. No measured shift was compared for Nb. Measured with Sc alone, in other stacks: −0.05 V for a whole film of its oxide, with fixed charge taken out (Adachi et al., ECS Transactions 11(4), 157, 2007).", "limits": "There is no silicon channel, gate metal or fixed charge, and the layer was put at the interface by hand. The potentials have no explicit long-range electrostatics. PET-MAD's energies favour large dipoles more than r²SCAN's do, so it probably exaggerates differences between layers. The slab's free faces can set its gap. The melt's height is fixed by an assumed volume for each oxide, which the added thickness mostly repeats.", "note": "This is one small glass. Its step scatters from glass to glass by 0.6 to 1.2 V, depending on the layer, so only the mean of many is a prediction. A state's shares are as the DFT code divides it among the atoms, and another division would give other shares.", "zero_of_the_shifts": "The blank only adds HfO₂ to HfO₂, which should shift nothing, yet its vacuum step lies 0.26 ± 0.05 V from that of the stack with no layer, for an unknown cause. So the zero of these shifts is unsure by about that much, and those from the blank were mostly more negative than the measured ones. This layer's mean shift is negative from the blank and positive from the stack with no layer, so the calculation doesn't show which way it moves a threshold.", "threshold_shift_of_all_cells_V": {"mean": -0.1, "standard_error": 0.065, "cells": 128, "mean_from_the_stack_with_no_layer": 0.164}, "r2SCAN": {"vacuum_step_hafnia_less_silica_eV": -0.544, "slab_gap_eV": 3.483, "highest_filled_state_shares": {"O": 0.93, "Si": 0.0, "Hf": 0.03, "Nb": 0.01, "Sc": 0.03}, "lowest_empty_state_shares": {"O": 0.32, "Si": 0.0, "Hf": 0.05, "Nb": 0.6, "Sc": 0.02}, "threshold_shift_V": -1.083, "largest_force_left_eV_per_angstrom": 0.106, "dopants": {"Nb": {"effective_coordination_number": 4.52, "oxygen_bond_angstrom": 1.902, "share_of_its_oxygens_on_Si": 0.26, "share_of_its_oxygens_on_Hf": 0.58}, "Sc": {"effective_coordination_number": 4.89, "oxygen_bond_angstrom": 2.074, "share_of_its_oxygens_on_Si": 0.47, "share_of_its_oxygens_on_Hf": 0.47}}, "Si_O_Si_bridges": 40, "oxygens_on_one_Si": 16, "O_O_bonds": 0}, "structure_from_the_learned_potentials": {"cell_angstrom": [10.5, 10.5, 29.0], "elements": "O O O Si O Si Si Si O O O O O O Si O Si Si O O O O O O Si O Si O O Si Si Si O Si O O O Si Si O O O O O O O O Si O O O Si O Si O O O O O O Si O Si O Si O Si O Si O Si O O O O O O O Hf O O O O O O Hf Hf Hf O Hf O Hf O O Hf O O O O O O O O O O Hf O O Hf O O O O Hf O Hf Hf O O O O Hf O Hf O O Hf O O O Hf Hf O O Hf Hf Hf Hf O Hf Hf O O Hf O O Nb O O O Sc O O Sc O O Sc O O O O O O Nb Nb Sc O Nb", "tags": "101000111111111001111000110001010101111100111011101011100000001001110000112112112122122211111222121211211222112211112222212112211111212222212221111111111111111111111111", "positions_angstrom": [[3.977, 5.793, 10.301], [4.009, 0.845, 5.622], [9.47, 1.806, 12.92], [4.506, 9.771, 5.737], [3.148, 3.468, 6.09], [2.521, 4.906, 6.686], [2.809, 4.943, 9.561], [8.76, 3.013, 9.0], [2.551, 9.33, 11.648], [6.94, 6.894, 13.323], [7.905, 0.893, 10.921], [8.333, 7.947, 19.866], [1.374, 5.517, 9.984], [4.106, 0.566, 13.022], [4.283, 3.862, 14.908], [4.399, 2.02, 7.982], [7.486, 9.611, 5.929], [3.956, 2.236, 9.584], [1.661, 1.225, 12.214], [3.569, 0.878, 10.364], [7.3, 9.232, 12.016], [7.993, 0.663, 5.787], [10.472, 0.589, 6.172], [8.596, 8.468, 5.514], [7.521, 9.866, 10.53], [5.449, 7.665, 11.226], [9.773, 7.464, 6.07], [3.448, 8.718, 5.026], [9.188, 4.302, 8.2], [2.972, 0.398, 11.825], [3.411, 1.947, 6.685], [10.027, 4.622, 15.325], [0.634, 7.739, 5.181], [8.626, 2.162, 11.598], [2.069, 1.305, 7.343], [0.119, 9.24, 12.713], [1.428, 6.977, 12.214], [6.231, 8.14, 12.548], [0.722, 5.669, 11.503], [7.179, 3.196, 9.215], [2.666, 6.396, 5.978], [0.243, 10.16, 8.567], [8.668, 9.055, 9.712], [2.758, 3.326, 9.72], [1.171, 4.38, 12.337], [9.349, 5.873, 5.997], [6.139, 9.843, 9.659], [1.173, 8.481, 11.7], [0.555, 8.247, 10.207], [8.902, 1.745, 8.066], [5.078, 2.961, 10.548], [9.834, 4.478, 6.711], [6.47, 5.383, 10.51], [6.454, 3.741, 10.518], [9.528, 2.824, 10.418], [1.863, 9.152, 6.866], [10.144, 7.732, 7.647], [6.03, 9.548, 5.156], [9.42, 3.087, 5.906], [0.948, 4.583, 6.86], [9.185, 1.55, 6.465], [3.348, 5.159, 8.043], [5.364, 6.574, 10.081], [7.209, 9.273, 7.491], [2.166, 7.961, 5.752], [4.857, 5.16, 14.191], [10.111, 8.735, 9.002], [9.098, 4.722, 14.035], [1.078, 0.036, 7.227], [4.611, 9.432, 7.335], [5.838, 8.989, 8.289], [5.655, 7.423, 8.678], [0.533, 5.942, 15.465], [5.739, 7.755, 16.543], [1.677, 4.271, 23.922], [5.763, 2.513, 18.305], [0.617, 7.743, 20.31], [4.116, 0.762, 23.972], [9.796, 4.059, 18.474], [1.335, 4.537, 17.742], [1.712, 2.524, 21.965], [0.656, 2.146, 18.191], [1.676, 0.771, 23.918], [6.929, 7.765, 23.922], [0.495, 0.903, 20.375], [5.554, 4.265, 22.448], [0.306, 4.267, 22.446], [8.222, 6.014, 23.546], [8.657, 2.27, 18.344], [7.114, 2.482, 19.832], [3.274, 2.569, 18.294], [1.937, 6.089, 19.786], [8.708, 7.839, 16.715], [4.119, 4.264, 23.972], [5.554, 0.763, 22.449], [9.367, 0.766, 23.974], [5.749, 0.757, 20.263], [1.714, 9.515, 21.964], [5.113, 8.562, 13.631], [9.37, 4.266, 23.972], [0.521, 9.718, 18.455], [3.175, 7.664, 20.083], [9.685, 2.518, 22.156], [3.159, 7.05, 15.537], [6.027, 5.89, 18.511], [8.22, 9.513, 23.548], [9.69, 9.519, 22.158], [4.437, 2.513, 22.159], [7.164, 9.611, 19.867], [8.279, 4.15, 19.952], [6.964, 6.016, 21.963], [9.688, 6.016, 22.153], [5.844, 7.896, 20.24], [4.61, 4.278, 18.671], [9.314, 6.006, 18.787], [5.017, 7.047, 14.877], [8.219, 2.516, 23.549], [4.439, 9.512, 22.156], [6.965, 9.51, 21.965], [6.929, 4.268, 23.919], [1.678, 7.764, 23.916], [4.439, 0.768, 18.507], [1.715, 6.012, 21.96], [9.747, 7.961, 18.335], [3.489, 9.401, 18.314], [4.439, 6.013, 22.156], [0.303, 0.769, 22.449], [3.008, 0.746, 19.978], [3.121, 4.351, 20.069], [5.771, 4.118, 20.345], [2.043, 9.367, 19.823], [1.944, 2.594, 19.862], [9.37, 7.764, 23.969], [0.643, 3.418, 15.23], [0.306, 7.765, 22.444], [5.557, 7.763, 22.449], [2.97, 6.013, 23.544], [2.969, 2.515, 23.547], [4.119, 7.763, 23.972], [7.481, 6.03, 19.867], [2.97, 9.512, 23.546], [6.962, 2.514, 21.966], [6.926, 0.764, 23.919], [4.773, 7.773, 18.514], [8.548, 9.912, 18.188], [0.905, 0.859, 14.913], [9.792, 0.773, 18.881], [7.45, 3.378, 11.829], [3.501, 6.092, 18.189], [3.646, 0.989, 16.362], [2.062, 2.613, 16.533], [0.563, 4.204, 20.248], [8.826, 10.11, 15.024], [7.4, 9.248, 16.481], [3.583, 4.285, 16.346], [5.995, 9.686, 18.202], [1.299, 2.79, 13.355], [3.106, 2.876, 14.326], [6.098, 0.026, 15.332], [5.495, 2.751, 15.002], [9.617, 5.881, 11.428], [9.17, 4.38, 16.64], [8.385, 0.764, 20.281], [4.716, 1.014, 14.809], [10.105, 0.158, 13.902], [8.145, 5.433, 12.574], [1.215, 7.163, 17.907], [2.001, 6.036, 16.629]]}, "structure_after_r2SCAN": {"cell_angstrom": [10.5, 10.5, 29.0], "elements": "O O O Si O Si Si Si O O O O O O Si O Si Si O O O O O O Si O Si O O Si Si Si O Si O O O Si Si O O O O O O O O Si O O O Si O Si O O O O O O Si O Si O Si O Si O Si O Si O O O O O O O Hf O O O O O O Hf Hf Hf O Hf O Hf O O Hf O O O O O O O O O O Hf O O Hf O O O O Hf O Hf Hf O O O O Hf O Hf O O Hf O O O Hf Hf O O Hf Hf Hf Hf O Hf Hf O O Hf O O Nb O O O Sc O O Sc O O Sc O O O O O O Nb Nb Sc O Nb", "tags": "101000111111111001111000110001010101111100111011101011100000001001110000112112112122122211111222121211211222112211112222212112211111212222212221111111111111111111111111", "positions_angstrom": [[3.943, 5.792, 10.303], [4.009, 0.845, 5.622], [9.437, 1.744, 12.881], [4.506, 9.771, 5.737], [3.148, 3.468, 6.09], [2.521, 4.906, 6.686], [2.793, 4.924, 9.553], [8.74, 3.016, 8.992], [2.53, 9.238, 11.578], [6.896, 6.897, 13.29], [7.868, 0.902, 10.877], [8.277, 7.899, 19.716], [1.339, 5.466, 9.934], [4.048, 0.516, 12.892], [4.221, 3.794, 14.726], [4.399, 2.02, 7.982], [7.486, 9.611, 5.929], [3.935, 2.196, 9.571], [1.572, 1.123, 12.076], [3.517, 0.814, 10.275], [7.288, 9.234, 11.997], [7.993, 0.663, 5.787], [10.472, 0.589, 6.172], [8.596, 8.468, 5.514], [7.512, 9.868, 10.512], [5.446, 7.66, 11.195], [9.773, 7.464, 6.07], [3.448, 8.718, 5.026], [9.188, 4.302, 8.2], [2.907, 0.319, 11.727], [3.411, 1.947, 6.685], [9.968, 4.53, 15.176], [0.634, 7.739, 5.181], [8.596, 2.151, 11.581], [2.069, 1.305, 7.343], [0.07, 9.138, 12.622], [1.397, 6.888, 12.162], [6.206, 8.152, 12.518], [0.666, 5.599, 11.445], [7.156, 3.205, 9.186], [2.666, 6.396, 5.978], [0.243, 10.16, 8.567], [8.667, 9.058, 9.709], [2.76, 3.309, 9.71], [1.082, 4.294, 12.263], [9.349, 5.873, 5.997], [6.127, 9.847, 9.65], [1.151, 8.392, 11.646], [0.556, 8.176, 10.145], [8.902, 1.745, 8.066], [5.066, 2.889, 10.546], [9.834, 4.478, 6.711], [6.423, 5.353, 10.498], [6.418, 3.709, 10.498], [9.498, 2.824, 10.411], [1.863, 9.152, 6.866], [10.144, 7.732, 7.647], [6.03, 9.548, 5.156], [9.42, 3.087, 5.906], [0.948, 4.583, 6.86], [9.185, 1.55, 6.465], [3.348, 5.159, 8.043], [5.336, 6.562, 10.065], [7.209, 9.273, 7.491], [2.166, 7.961, 5.752], [4.792, 5.095, 14.002], [10.104, 8.732, 8.991], [9.032, 4.605, 13.885], [1.078, 0.036, 7.227], [4.611, 9.432, 7.335], [5.838, 8.989, 8.289], [5.655, 7.423, 8.678], [0.51, 5.822, 15.262], [5.662, 7.673, 16.387], [1.617, 4.22, 23.748], [5.703, 2.463, 18.131], [0.563, 7.691, 20.135], [4.056, 0.711, 23.798], [9.728, 4.01, 18.314], [1.288, 4.47, 17.55], [1.652, 2.473, 21.791], [0.596, 2.093, 18.028], [1.616, 0.72, 23.744], [6.868, 7.714, 23.749], [0.435, 0.856, 20.203], [5.493, 4.214, 22.275], [0.245, 4.216, 22.272], [8.162, 5.963, 23.372], [8.592, 2.216, 18.182], [7.05, 2.433, 19.655], [3.217, 2.523, 18.14], [1.873, 6.032, 19.622], [8.624, 7.745, 16.58], [4.059, 4.213, 23.799], [5.493, 0.712, 22.276], [9.306, 0.716, 23.8], [5.693, 0.703, 20.081], [1.654, 9.464, 21.79], [5.055, 8.562, 13.565], [9.309, 4.215, 23.798], [0.46, 9.669, 18.298], [3.116, 7.6, 19.902], [9.625, 2.467, 21.982], [3.087, 7.007, 15.36], [5.968, 5.84, 18.349], [8.16, 9.462, 23.374], [9.63, 9.468, 21.985], [4.377, 2.462, 21.985], [7.103, 9.55, 19.701], [8.215, 4.096, 19.785], [6.903, 5.965, 21.789], [9.628, 5.965, 21.979], [5.783, 7.844, 20.072], [4.548, 4.23, 18.507], [9.269, 5.954, 18.658], [4.949, 6.979, 14.728], [8.159, 2.464, 23.375], [4.378, 9.462, 21.982], [6.904, 9.459, 21.791], [6.868, 4.217, 23.745], [1.618, 7.713, 23.742], [4.377, 0.707, 18.346], [1.654, 5.961, 21.786], [9.686, 7.905, 18.182], [3.422, 9.345, 18.15], [4.378, 5.962, 21.982], [0.242, 0.718, 22.275], [2.946, 0.691, 19.806], [3.06, 4.307, 19.899], [5.711, 4.065, 20.169], [1.981, 9.311, 19.652], [1.884, 2.542, 19.699], [9.31, 7.713, 23.795], [0.538, 3.288, 15.106], [0.245, 7.714, 22.27], [5.496, 7.712, 22.275], [2.909, 5.962, 23.371], [2.908, 2.464, 23.373], [4.058, 7.712, 23.799], [7.422, 5.981, 19.706], [2.91, 9.461, 23.373], [6.902, 2.463, 21.792], [6.865, 0.713, 23.745], [4.709, 7.713, 18.352], [8.484, 9.856, 18.022], [0.872, 0.746, 14.792], [9.722, 0.719, 18.722], [7.412, 3.354, 11.802], [3.436, 6.031, 18.005], [3.601, 0.937, 16.224], [2.007, 2.572, 16.405], [0.506, 4.153, 20.07], [8.776, 10.006, 14.925], [7.328, 9.16, 16.332], [3.544, 4.226, 16.171], [5.929, 9.61, 18.033], [1.218, 2.676, 13.242], [3.032, 2.803, 14.182], [6.056, -0.017, 15.194], [5.44, 2.693, 14.814], [9.567, 5.841, 11.345], [9.096, 4.362, 16.493], [8.33, 0.705, 20.122], [4.666, 0.953, 14.674], [10.057, 0.05, 13.812], [8.087, 5.434, 12.495], [1.141, 7.114, 17.724], [1.946, 5.995, 16.459]]}, "run_times": ["melt and quench of 2 cells with the learned potential PET-MAD, 64 runs (168 atoms): 2,104 to 5,550 s each on 4 vCPUs (AMD EPYC, Intel Xeon).", "r²SCAN relaxation, 128 runs (168 atoms): 101 to 1,248 s each on 16 vCPUs (AMD EPYC, Intel Xeon).", "HSE06 single point, 4 runs (168 atoms): 422 to 907 s each on 16 vCPUs (AMD EPYC, Intel Xeon)."]}